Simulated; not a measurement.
{"formula": "Mg4PdSn2", "space_group": "Cmmm", "property": "optical response and colour of a metal", "method": {"name": "r²SCAN", "program": "dft", "known_error": "In our tests on 21 metals, its reflectance near 633 nm missed the measured one by 4 percentage points in the median, but by 19 to 28 in copper, TiN and AuAl₂, and in an earlier test by 38 in VN."}, "notes": ["The spectrum is that of independent particles, without local fields or spin–orbit coupling. The free electrons' damping isn't calculated, but taken as 0.1 eV. The transitions between bands are smeared by 0.1 eV, and their lifetimes, which would smooth peaks and dips, are left out.", "A reflectance is a flat surface's at normal incidence, and the colour is that of its mirror reflection in daylight. They and ε are means over polarisations. The film is free-standing and has that mean ε, and the sunlight is AM1.5G. The sphere is far smaller than the wavelength, and a value for a range is a mean over photon energy. The dip is the lowest clear local minimum from 390 to 750 nm, and its place is only rough.", "The lowest plasmon is taken as the first energy at which ε₁ rises through zero with an ε₂ under 2, or under 5 if that zero is sharp. The strongest peak of energy loss can lie far higher. Over 8 eV ε₁ often grazes zero, so the plasmon can be many eV wide, and another zero could have counted. Its energy hasn't been tested against measurement."], "structure": {"cell": {"a": 8.134, "b": 8.368, "c": 4.455}, "sites": [["Mg", "4e", 0.25, 0.25, 0], ["Mg", "4j", 0, 0.2105, 0.5], ["Pd", "2a", 0, 0, 0], ["Sn", "4h", 0.2851, 0, 0.5]], "relaxed_in": "r²SCAN", "starting_structure": "a calculated one from the Alexandria database"}, "values": {"unscreened_plasma_energy_of_free_electrons_eV": 5.48, "least_unscreened_plasma_energy_over_polarisations_eV": 4.87, "polarisation_of_plasmon_and_onset": "along a", "lowest_plasmon_eV": 12.87, "interband_onset_eV": null, "reflectance_percent": {"450 nm": 62, "550 nm": 57, "633 nm": 55, "650 nm": 54}, "permittivity_at_633_nm": {"ε1": -2.8, "ε2": 17}, "dip_in_reflectance": {"wavelength_nm": 700, "reflectance_percent": 53}, "interband_ε2": {"0.5 eV": 60, "0.75 eV": 63, "1 eV": 32, "1.25 eV": 18, "1.5 eV": 14, "2 eV": 16, "3 eV": 14, "5 eV": 4.1}, "plasmonic_quality_−ε1/ε2_at_633_nm": 0.17, "colour_CIELAB": {"L*": 80, "a*": -1, "b*": -4, "C*": 4}, "sunlight_absorbed_by_an_opaque_piece_percent": 35, "daylight_through_a_10_nm_film_percent": 24, "width_of_hyperbolic_range_eV": 0.0, "absorption_of_a_small_sphere_in_water_um2_per_um3": {"400 to 700 nm": 14, "700 to 1350 nm": 6.4}, "mean_interband_ε2_from_800_to_2500_nm": 37}, "ground_state": {"method": "r²SCAN", "program": "dft", "energy_above_hull_meV_per_atom": 138, "magnetic_order": "none"}, "notes_on_the_results": {"notes": ["The free electrons' plasma energy is 5.48 eV (6.0 along a, 5.5 along b and 4.9 along c). The plasmon is given for light polarised along a, where the crystal conducts best. With the transitions between bands, the lowest plasmon lies at 12.87 eV, where that polarisation's ε₁ rises through zero and ε₂, with the free electrons' part, is 0.34.", "Up to 8 eV, the mean ε₂ of the transitions between bands has local peaks of 70 at 0.6 eV and 20 at 2.4 eV. For light polarised along a, the ε₂ of the transitions between bands is already over 1 at 0.3 eV, the lowest energy that is looked at, so no onset is given. A clear window, in which it stays under 1 just above the plasmon, is looked for only where the plasmon lies under 5 eV.", "At 633 nm, by axis, ε is −16 + 18i along a, 3.0 + 22i along b and 4.5 + 11i along c. Depending on the polarisation, it reflects 72% along a, 53% along b and 38% along c, a contrast of 34 points.", "The absorption of a small sphere of it in water has no strong, clear peak between 0.5 and 5 eV, but rises to 119 μm² per μm³ by 5 eV. The sphere's plasmon needs ε₁ near −3.5 and a small ε₂.", "From 1.58 eV to 2.62 eV, ε₁ is negative for one polarisation and positive for another. But to count as hyperbolic it has to be larger in size than ε₂ in both, and no such range is 0.05 eV wide. Within that stretch it comes nearest at 2.12 eV, where ε is −13 + 14i along a, 3.8 + 22i along b and 8.2 + 14i along c."]}, "run_times": {"this_property": ["r²SCAN single point with independent-particle optics (7 atoms, 384 k-points, 96-point k-mesh for the optics, 93 bands, k·p interpolation between the k-points): 1.7 min on 4 vCPUs (Intel Xeon)."]}}